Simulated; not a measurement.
{"formula": "Ca2PdRuO6", "space_group": "C2/m", "property": "band gap", "method": {"name": "HSE06, without phonons or spin–orbit coupling", "program": "dft", "known_error": "In our tests HSE06 and r²SCAN disagreed on which magnets are half-metals, as on Co₂MnSi and Co₂FeSi, and we have no test of one spin's gap against measurement."}, "notes": ["HSE06 exaggerates a metal's splitting of the spins, and can make a half-metal of one that really has no such gap, or no moments.", "The calculation keeps the crystal's symmetry, so it could miss a gap that needs orbitals or charges to order, or atoms to pair.", "Spin–orbit coupling, which is left out, can open a gap in a partly filled 4d or 5d shell.", "The remaining notes are on the crystal's structure and ground state.", "Without a U, r²SCAN can turn an insulating oxide or halide with moments into a metal.", "r²SCAN can give a metal moments that are too large, or that the real one lacks, and can choose the wrong order."], "caution": "The crystal's structure or ground state is in some doubt; see the notes after the results.", "structure": {"cell": {"a": 9.406, "b": 5.451, "c": 5.539, "beta": 124.98}, "sites": [["Ca", "4i", 0.2487, 0, 0.7309], ["Pd", "2a", 0, 0, 0], ["Ru", "2d", 0, 0.5, 0.5], ["O", "4i", 0.2573, 0, 0.149], ["O", "8j", 0.0632, 0.2527, 0.3227]], "relaxed_in": "r²SCAN", "starting_structure": "a calculated one from the Alexandria database"}, "values": {"band_gap_eV": 0.0, "gap_of_one_spin_eV": 1.99}, "ground_state": {"method": "r²SCAN", "program": "dft", "energy_above_hull_meV_per_atom": 65, "band_gap_eV": 0.0, "magnetic_order": "ferrimagnetic"}, "notes_on_the_results": {"notes": ["It is a half-metal in HSE06: the majority spin has a gap of 1.99 eV, with the Fermi level about 1.7 eV above the gap's lower edge.", "In r²SCAN it isn't a half-metal.", "The remaining notes are on the crystal's structure and ground state.", "The ground state leaves out spin–orbit coupling, which is strong on Ru, and can change or remove the moments, and with them the order and any gap."]}, "run_times": {"this_property": ["HSE06 single point with band energies, 2 runs (10 atoms, 5×5×5 k-mesh, bands at 10 k-points, spin-polarised): 43 s each on 16 vCPUs (AMD EPYC).", "PBEsol+U single point, 6 runs (10 atoms, 3×3×3 k-mesh, spin-polarised): 5 to 7 s each on 4 vCPUs (AMD EPYC), summing to 39 s.", "PBEsol+U search for the lowest filling of the orbitals (10 atoms, 3×3×3 k-mesh, spin-polarised, light settings): 16 s on 4 vCPUs (AMD EPYC).", "Together these used 27 vCPU-minutes."]}}